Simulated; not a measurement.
{"formula": "Sr2MgS3", "space_group": "P-3m1", "property": "relaxed structure and formation energy", "method": {"name": "r²SCAN", "program": "dft", "known_error": "On compounds other than oxides and halides in our tests, it missed measured formation enthalpies by 0.06 eV per atom and volumes by 1.6% on average. Its competing phases and elements may have used any of our builds. Put on one zero, their energies agreed within 0.13 meV per atom in nine of ten, but about one magnetic run in fifty ended in another state."}, "notes": ["A learned potential took the relaxation's first steps, and DFT finished it. No distortion of lower symmetry was looked for, except any that an order of spins or orbitals brings, so the crystal may be unstable against one.", "The hull is built from a list of measured and predicted phases of these elements, in the same method. Most of those were relaxed by a learned potential and then loosely by DFT, which in a few left the potential's cell as it was.", "A label such as S1 counts that element's sites, in the structure's order.", "Our list of phases has no other structure of this formula, so none was compared.", "The gap in r²SCAN is typically 20 to 30% too narrow, by our tests."], "structure": {"cell": {"a": 4.078, "c": 10.008}, "sites": [["Sr", "2d", "1/3", "2/3", 0.3197], ["Mg", "1a", 0, 0, 0], ["S", "1b", 0, 0, 0.5], ["S", "2d", "1/3", "2/3", 0.8612]], "relaxed_in": "r²SCAN", "before_relaxation": {"source": "a calculated one from the Open Quantum Materials Database", "space_group": "P-3m1", "cell": {"a": 4.09, "c": 10.004}, "sites": [["Sr", "2d", "1/3", "2/3", 0.3192], ["Mg", "1a", 0, 0, 0], ["S", "1b", 0, 0, 0.5], ["S", "2d", "1/3", "2/3", 0.8617]]}}, "values": {"formation_energy_eV_per_atom": -2.13, "energy_above_hull_meV_per_atom": 71, "cohesive_energy_eV_per_atom": 4.49, "band_gap_eV": 2.93, "gap_is_direct": false, "least_direct_gap_eV": 3.65, "density_g_per_cm3": 3.41, "volume_Å3_per_atom": 24.02, "magnetic_order": "none", "dimensions_of_bonding": 3, "is_polar": false, "nearest_neighbours_Å": {"Mg–S": 2.73, "Sr–S": 2.97}, "neighbours": {"Sr": "6 S at 2.97 Å [SrS₆ octahedron, angles 87 to 93°]", "Mg": "6 S at 2.73 Å [MgS₆ octahedron, angles 84 to 96°]", "S1": "6 Sr at 2.97 Å", "S2": "3 Mg at 2.73 Å and 3 Sr at 2.97 Å"}, "shortest_distances_of_other_pairs_Å": {"Sr–Mg": 3.97}, "lowest_mixture_of_other_formulas": [{"formula": "SrS", "space_group": "Fm-3m", "share_of_atoms": 0.667, "formation_energy_eV_per_atom": -2.464, "structure_is_from": "the Materials Project"}, {"formula": "MgS", "space_group": "Fm-3m", "share_of_atoms": 0.333, "formation_energy_eV_per_atom": -1.677, "structure_is_from": "the Materials Project"}], "energy_above_that_mixture_meV_per_atom": 71}, "notes_on_the_results": {"notes": ["Through its 6 S, Sr shares edges with 9 Sr and 3 Mg, and corners with 3 Sr (Sr–S–Sr 180°) and 3 Mg. Through its 6 S, Mg shares edges with 6 Sr and 6 Mg, and corners with 6 Sr.", "The formation energy is relative to fcc Sr (ferromagnetic in r²SCAN, unlike the real metal; the moments lower that metal by about 8 meV per Sr atom), hcp Mg and orthorhombic S₈.", "No moments survive from a start with parallel spins.", "The band gap is indirect, from Γ to M. The least direct gap lies at a point near k = (0.03, 0.47, 0.06). Here k is in the reciprocal axes of the conventional cell."]}, "run_times": {"relaxation_and_ground_state": ["The learned potential PET-MAD, first guess at the structure, which DFT may not use (6 atoms): 9 s on 4 vCPUs (Intel Xeon).", "r²SCAN single point, 2 runs (6 atoms): 6 s (243 k-points) and 10 s (72 k-points, spin-polarised) on 4 vCPUs (Intel Xeon).", "r²SCAN relaxation (6 atoms, 72 k-points, 4 steps): 10 s on 4 vCPUs (Intel Xeon).", "r²SCAN single point with band energies, 4 runs (6 atoms, 72 k-points): from 6 s (bands at 58 k-points) to 9 s (bands at 21 k-points) on 4 vCPUs (Intel Xeon), summing to 29 s.", "Together these used 4.3 vCPU-minutes."]}}